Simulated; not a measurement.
{"material": "monolayer PbI₂ on TaN(100)", "family": "contacts to monolayer semiconductors", "design": {"channel": "PbI2", "contact": "TaN", "face": null}, "system": "monolayer PbI₂ on TaN(100)", "channel": "PbI₂", "contact": "TaN", "contact_structure": "rock salt", "contact_face": "(100)", "method": "One unstrained sheet on a slab of the contact, relaxed in r²SCAN+rVV10 by our DFT code, with 0.1 eV of Gaussian smearing, from a structure that the learned potential PET-MAD had chosen and relaxed. The Fermi level and the electrostatic potential are from r²SCAN+rVV10 single points in our DFT code. The work of separation is from r²SCAN+rVV10 single points on the whole and its two parts, in our DFT code. The free sheet's HSE06 band edges, from our DFT code, with spin–orbit shifts from HSE06 runs with and without the coupling in our DFT code, are placed by the electrostatic potential at the sheet's innermost atoms. The values are the cells' weighted mean. The check against measurements used spin–orbit shifts from r²SCAN+rVV10 in VASP, and wasn't repeated with the shifts that are used here.", "check_against_measurements": {"summary": "Against published spectra of 18 monolayers on clean conductors (such as those of Bruix et al.), hole barriers were 0.20 eV off (root mean square, and 0.64 at worst), and the change from one channel to another 0.13 eV off, while three monolayer transistors' electron barriers (Xing et al. and Liu et al.) were 0.16 to 0.63 eV under the calculated ones. The change from one contact to another is much less sure: in those spectra it was 0.23 eV off, no better than predicting no change (0.20), and in devices, mostly of thicker flakes that were calculated as one sheet, it was 0.34 eV off against 0.42, a gain that rests on one laboratory's series, with only 5 of 14 large calculated changes measured at half their size or more. One more measured contact gave no result, as its relaxation didn't settle. A later comparison, with one spectrum each of MoSSe, WSSe, PtTe₂, phosphorene, arsenene and PbI₂ (such as that of Sakano et al.), was worse: their hole barriers were 0.38 eV off (0.73 for phosphorene), and a change of channel 0.41 eV, against 0.73 for predicting none. Beyond those, only the dichalcogenides of Mo and W, PtSe₂, InSe and GaSe were compared. The other properties, the metallic compounds and most of the other contacts weren't.", "properties": {"electron barrier": {"bar": "missed, with an error of 0.23 eV in a change of contact in spectra, against 0.20 for predicting no change, though it met the bar in devices and, over all the spectra, for a change of channel", "least_change_taken_as_resolved": "0.45 eV"}, "hole barrier": {"bar": "missed, with an error of 0.23 eV in a change of contact in spectra, against 0.20 for predicting no change, though it met the bar in devices and, over all the spectra, for a change of channel", "least_change_taken_as_resolved": "0.45 eV"}}, "failed": {"a barrier's change between two contacts, against spectra": "an error in a change of 0.23 eV, against a bar of 0.40 and 0.20 for predicting no change, though it beat that against devices"}}, "limits": "This is an ideal, clean and static contact to an undoped sheet, unlike a metal that is evaporated straight onto one. The free sheet's edges are moved rigidly, which leaves out the contact's screening of the gap and the mixing of their states. Barriers read from transistors can be far lower. Only pure Fe, Co and Ni have spin, and no charge density wave is looked for, though a contact's free top layer can relax into one. The sheet can shift one thin slab's work function by up to about 0.3 eV.", "caution": "Some of these results are doubtful; see the notes after them.", "definitions": "The electron barrier is the sheet's conduction edge less the Fermi level, and the hole barrier the Fermi level less its valence edge. The spacing is between the two facing planes of atoms. The work of separation parts the two without letting either relax.", "free_sheet": {"structure": "1T", "lattice_A": [4.556, 4.556], "ionisation_energy_eV": 6.732, "electron_affinity_eV": 4.278}, "values": {"electron_barrier_eV": null, "hole_barrier_eV": null, "work_function_of_slab_underside_eV": 3.096, "vacuum_level_change_on_adding_sheet_eV": null, "rigid_work_of_separation_J_per_m2": null, "spacing_between_outer_planes_A": null}, "cells": [{"contact_thickness": "4 planes", "contact_strains": [0.0175, -0.0209], "area_A2": 143.79, "weight": 0.5, "values": {"electron_barrier_eV": null, "hole_barrier_eV": null, "work_function_of_slab_underside_eV": 3.067, "vacuum_level_change_on_adding_sheet_eV": null, "rigid_work_of_separation_J_per_m2": null, "spacing_between_outer_planes_A": null}, "largest_force_eV_per_A": 0.031, "structure_from_learned_potential": {"cell_A": [[9.111, 0.0, 0.0], [0.0, 15.782, 0.0], [0.0, 0.0, 28.155]], "symbols": ["I", "Pb", "I", "I", "Pb", "I", "I", "Pb", "I", "I", "Pb", "I", "I", "Pb", "I", "I", "Pb", "I", "I", "Pb", "I", "I", "Pb", "I", "Ta", "Ta", "Ta", "Ta", "Ta", "Ta", "Ta", "Ta", "Ta", "Ta", "Ta", "Ta", "Ta", "Ta", "Ta", "N", "N", "N", "N", "N", "N", "N", "N", "N", "N", "N", "N", "N", "N", "N", "Ta", "Ta", "Ta", "Ta", "Ta", "Ta", "Ta", "Ta", "Ta", "Ta", "Ta", "Ta", "Ta", "Ta", "Ta", "N", "N", "N", "N", "N", "N", "N", "N", "N", "N", "N", "N", "N", "N", "N", "Ta", "Ta", "Ta", "Ta", "Ta", "Ta", "Ta", "Ta", "Ta", "Ta", "Ta", "Ta", "Ta", "Ta", "Ta", "N", "N", "N", "N", "N", "N", "N", "N", "N", "N", "N", "N", "N", "N", "N", "Ta", "Ta", "Ta", "Ta", "Ta", "Ta", "Ta", "Ta", "Ta", "Ta", "Ta", "Ta", "Ta", "Ta", "Ta", "N", "N", "N", "N", "N", "N", "N", "N", "N", "N", "N", "N", "N", "N", "N"], "positions_A": [[6.026, 4.128, 21.084], [6.047, 6.718, 19.181], [8.424, 5.441, 17.295], [10.605, 4.025, 21.155], [10.603, 6.7, 19.332], [12.792, 5.452, 17.292], [8.261, 8.008, 21.128], [8.309, 10.565, 19.162], [10.594, 9.246, 17.252], [6.033, 11.976, 20.971], [6.021, 14.539, 19.036], [8.437, 13.093, 17.138], [12.953, 8.018, 21.123], [12.869, 10.57, 19.152], [15.157, 9.322, 17.032], [10.595, 11.842, 21.022], [10.583, 14.495, 19.172], [12.719, 13.082, 17.106], [8.234, 15.814, 20.974], [8.317, 18.55, 19.255], [10.574, 17.17, 17.347], [12.936, 15.824, 20.979], [12.858, 18.544, 19.236], [15.166, 17.293, 17.265], [6.06, 12.574, 13.753], [6.062, 9.4, 13.787], [6.058, 6.239, 13.748], [6.058, 3.081, 13.742], [6.06, -0.028, 13.741], [3.052, 12.592, 13.765], [2.994, 9.403, 13.75], [3.037, 6.23, 13.752], [3.02, 3.105, 13.745], [3.018, -0.042, 13.745], [-0.048, 12.587, 13.761], [0.019, 9.399, 13.75], [-0.035, 6.226, 13.752], [-0.012, 3.099, 13.745], [-0.011, -0.046, 13.746], [1.503, 14.147, 14.057], [1.505, 11.026, 14.048], [1.505, 7.789, 14.052], [1.504, 4.676, 14.073], [1.505, 1.532, 14.043], [7.565, 14.18, 14.05], [7.586, 10.978, 14.05], [7.593, 7.822, 14.055], [7.567, 4.653, 14.062], [7.59, 1.527, 14.07], [4.557, 14.182, 14.048], [4.537, 10.979, 14.05], [4.53, 7.825, 14.055], [4.552, 4.657, 14.063], [4.53, 1.528, 14.071], [7.593, 14.203, 11.811], [7.593, 11.047, 11.811], [7.593, 7.891, 11.811], [7.593, 4.734, 11.811], [7.593, 1.578, 11.811], [4.556, 14.203, 11.811], [4.556, 11.047, 11.811], [4.556, 7.891, 11.811], [4.556, 4.734, 11.811], [4.556, 1.578, 11.811], [1.519, 14.203, 11.811], [1.519, 11.047, 11.811], [1.519, 7.891, 11.811], [1.519, 4.734, 11.811], [1.519, 1.578, 11.811], [3.037, 0.0, 11.534], [3.037, 12.625, 11.534], [3.037, 9.469, 11.534], [3.037, 6.313, 11.534], [3.037, 3.156, 11.534], [0.0, 0.0, 11.534], [0.0, 12.625, 11.534], [0.0, 9.469, 11.534], [0.0, 6.313, 11.534], [0.0, 3.156, 11.534], [6.074, 0.0, 11.534], [6.074, 12.625, 11.534], [6.074, 9.469, 11.534], [6.074, 6.313, 11.534], [6.074, 3.156, 11.534], [0.0, 0.0, 9.288], [0.0, 12.625, 9.288], [0.0, 9.469, 9.288], [0.0, 6.313, 9.288], [0.0, 3.156, 9.288], [6.074, 0.0, 9.288], [6.074, 12.625, 9.288], [6.074, 9.469, 9.288], [6.074, 6.313, 9.288], [6.074, 3.156, 9.288], [3.037, 0.0, 9.288], [3.037, 12.625, 9.288], [3.037, 9.469, 9.288], [3.037, 6.313, 9.288], [3.037, 3.156, 9.288], [4.556, 1.578, 9.55], [4.556, 14.203, 9.55], [4.556, 11.047, 9.55], [4.556, 7.891, 9.55], [4.556, 4.734, 9.55], [1.519, 1.578, 9.55], [1.519, 14.203, 9.55], [1.519, 11.047, 9.55], [1.519, 7.891, 9.55], [1.519, 4.734, 9.55], [7.593, 1.578, 9.55], [7.593, 14.203, 9.55], [7.593, 11.047, 9.55], [7.593, 7.891, 9.55], [7.593, 4.734, 9.55], [1.519, 1.578, 7.356], [1.519, 14.203, 7.356], [1.519, 11.047, 7.356], [1.519, 7.891, 7.356], [1.519, 4.734, 7.356], [7.593, 1.578, 7.356], [7.593, 14.203, 7.356], [7.593, 11.047, 7.356], [7.593, 7.891, 7.356], [7.593, 4.734, 7.356], [4.556, 1.578, 7.356], [4.556, 14.203, 7.356], [4.556, 11.047, 7.356], [4.556, 7.891, 7.356], [4.556, 4.734, 7.356], [6.074, 3.156, 7.0], [6.074, 0.0, 7.0], [6.074, 12.625, 7.0], [6.074, 9.469, 7.0], [6.074, 6.313, 7.0], [3.037, 3.156, 7.0], [3.037, 0.0, 7.0], [3.037, 12.625, 7.0], [3.037, 9.469, 7.0], [3.037, 6.313, 7.0], [0.0, 3.156, 7.0], [0.0, 0.0, 7.0], [0.0, 12.625, 7.0], [0.0, 9.469, 7.0], [0.0, 6.313, 7.0]]}, "structure_after_dft": {"cell_A": [[9.111, 0.0, 0.0], [0.0, 15.782, 0.0], [0.0, 0.0, 28.155]], "symbols": ["I", "Pb", "I", "I", "Pb", "I", "I", "Pb", "I", "I", "Pb", "I", "I", "Pb", "I", "I", "Pb", "I", "I", "Pb", "I", "I", "Pb", "I", "Ta", "Ta", "Ta", "Ta", "Ta", "Ta", "Ta", "Ta", "Ta", "Ta", "Ta", "Ta", "Ta", "Ta", "Ta", "N", "N", "N", "N", "N", "N", "N", "N", "N", "N", "N", "N", "N", "N", "N", "Ta", "Ta", "Ta", "Ta", "Ta", "Ta", "Ta", "Ta", "Ta", "Ta", "Ta", "Ta", "Ta", "Ta", "Ta", "N", "N", "N", "N", "N", "N", "N", "N", "N", "N", "N", "N", "N", "N", "N", "Ta", "Ta", "Ta", "Ta", "Ta", "Ta", "Ta", "Ta", "Ta", "Ta", "Ta", "Ta", "Ta", "Ta", "Ta", "N", "N", "N", "N", "N", "N", "N", "N", "N", "N", "N", "N", "N", "N", "N", "Ta", "Ta", "Ta", "Ta", "Ta", "Ta", "Ta", "Ta", "Ta", "Ta", "Ta", "Ta", "Ta", "Ta", "Ta", "N", "N", "N", "N", "N", "N", "N", "N", "N", "N", "N", "N", "N", "N", "N"], "positions_A": [[6.051, 4.488, 20.958], [6.062, 6.987, 18.864], [8.579, 5.954, 16.952], [10.615, 4.486, 21.029], [10.615, 7.162, 19.067], [12.657, 5.964, 16.947], [8.172, 8.306, 20.859], [8.29, 10.99, 19.008], [10.604, 9.603, 17.035], [6.055, 12.524, 20.481], [6.071, 15.387, 16.935], [8.611, 13.265, 16.824], [13.061, 8.31, 20.854], [12.943, 10.989, 18.998], [15.181, 9.596, 16.926], [10.622, 12.293, 20.798], [10.617, 15.009, 18.998], [12.633, 13.269, 16.82], [8.274, 16.268, 20.588], [8.392, 18.973, 19.151], [10.605, 17.712, 17.172], [12.962, 16.277, 20.582], [12.831, 18.978, 19.14], [15.172, 18.613, 16.857], [6.069, 12.556, 13.726], [6.073, 9.456, 13.783], [6.075, 6.265, 13.724], [6.072, 3.071, 13.8], [6.078, -0.022, 13.939], [3.052, 12.665, 13.793], [3.026, 9.449, 13.745], [3.031, 6.276, 13.78], [3.05, 3.133, 13.73], [3.039, 0.009, 13.726], [-0.016, 12.668, 13.793], [0.009, 9.444, 13.746], [0.004, 6.278, 13.779], [-0.015, 3.133, 13.731], [-0.005, 0.01, 13.727], [1.518, 14.237, 14.073], [1.516, 11.061, 14.022], [1.519, 7.862, 14.065], [1.517, 4.677, 14.085], [1.518, 1.573, 14.053], [7.568, 14.197, 14.002], [7.613, 11.027, 14.068], [7.589, 7.86, 14.059], [7.578, 4.691, 14.044], [7.622, 1.554, 14.102], [4.578, 14.201, 14.0], [4.533, 11.025, 14.071], [4.557, 7.86, 14.056], [4.569, 4.692, 14.045], [4.526, 1.551, 14.099], [7.593, 14.203, 11.824], [7.593, 11.047, 11.824], [7.593, 7.891, 11.824], [7.593, 4.734, 11.824], [7.593, 1.578, 11.824], [4.556, 14.203, 11.824], [4.556, 11.047, 11.824], [4.556, 7.891, 11.824], [4.556, 4.734, 11.824], [4.556, 1.578, 11.824], [1.519, 14.203, 11.824], [1.519, 11.047, 11.824], [1.519, 7.891, 11.824], [1.519, 4.734, 11.824], [1.519, 1.578, 11.824], [3.037, 0.0, 11.571], [3.037, 12.625, 11.571], [3.037, 9.469, 11.571], [3.037, 6.313, 11.571], [3.037, 3.156, 11.571], [0.0, 0.0, 11.571], [0.0, 12.625, 11.571], [0.0, 9.469, 11.571], [0.0, 6.313, 11.571], [0.0, 3.156, 11.571], [6.074, 0.0, 11.571], [6.074, 12.625, 11.571], [6.074, 9.469, 11.571], [6.074, 6.313, 11.571], [6.074, 3.156, 11.571], [0.0, 0.0, 9.318], [0.0, 12.625, 9.318], [0.0, 9.469, 9.318], [0.0, 6.313, 9.318], [0.0, 3.156, 9.318], [6.074, 0.0, 9.318], [6.074, 12.625, 9.318], [6.074, 9.469, 9.318], [6.074, 6.313, 9.318], [6.074, 3.156, 9.318], [3.037, 0.0, 9.318], [3.037, 12.625, 9.318], [3.037, 9.469, 9.318], [3.037, 6.313, 9.318], [3.037, 3.156, 9.318], [4.556, 1.578, 9.547], [4.556, 14.203, 9.547], [4.556, 11.047, 9.547], [4.556, 7.891, 9.547], [4.556, 4.734, 9.547], [1.519, 1.578, 9.547], [1.519, 14.203, 9.547], [1.519, 11.047, 9.547], [1.519, 7.891, 9.547], [1.519, 4.734, 9.547], [7.593, 1.578, 9.547], [7.593, 14.203, 9.547], [7.593, 11.047, 9.547], [7.593, 7.891, 9.547], [7.593, 4.734, 9.547], [1.519, 1.578, 7.406], [1.519, 14.203, 7.406], [1.519, 11.047, 7.406], [1.519, 7.891, 7.406], [1.519, 4.734, 7.406], [7.593, 1.578, 7.406], [7.593, 14.203, 7.406], [7.593, 11.047, 7.406], [7.593, 7.891, 7.406], [7.593, 4.734, 7.406], [4.556, 1.578, 7.406], [4.556, 14.203, 7.406], [4.556, 11.047, 7.406], [4.556, 7.891, 7.406], [4.556, 4.734, 7.406], [6.074, 3.156, 7.011], [6.074, 0.0, 7.011], [6.074, 12.625, 7.011], [6.074, 9.469, 7.011], [6.074, 6.313, 7.011], [3.037, 3.156, 7.011], [3.037, 0.0, 7.011], [3.037, 12.625, 7.011], [3.037, 9.469, 7.011], [3.037, 6.313, 7.011], [0.0, 3.156, 7.011], [0.0, 0.0, 7.011], [0.0, 12.625, 7.011], [0.0, 9.469, 7.011], [0.0, 6.313, 7.011]]}}, {"contact_thickness": "5 planes", "contact_strains": [0.0175, -0.0209], "area_A2": 143.79, "weight": 0.5, "values": {"electron_barrier_eV": null, "hole_barrier_eV": null, "work_function_of_slab_underside_eV": 3.125, "vacuum_level_change_on_adding_sheet_eV": null, "rigid_work_of_separation_J_per_m2": null, "spacing_between_outer_planes_A": null}, "largest_force_eV_per_A": 0.026, "structure_from_learned_potential": {"cell_A": [[9.111, 0.0, 0.0], [0.0, 15.782, 0.0], [0.0, 0.0, 31.366]], "symbols": ["I", "Pb", "I", "I", "Pb", "I", "I", "Pb", "I", "I", "Pb", "I", "I", "Pb", "I", "I", "Pb", "I", "I", "Pb", "I", "I", "Pb", "I", "Ta", "Ta", "Ta", "Ta", "Ta", "Ta", "Ta", "Ta", "Ta", "Ta", "Ta", "Ta", "Ta", "Ta", "Ta", "N", "N", "N", "N", "N", "N", "N", "N", "N", "N", "N", "N", "N", "N", "N", "Ta", "Ta", "Ta", "Ta", "Ta", "Ta", "Ta", "Ta", "Ta", "Ta", "Ta", "Ta", "Ta", "Ta", "Ta", "N", "N", "N", "N", "N", "N", "N", "N", "N", "N", "N", "N", "N", "N", "N", "Ta", "Ta", "Ta", "Ta", "Ta", "Ta", "Ta", "Ta", "Ta", "Ta", "Ta", "Ta", "Ta", "Ta", "Ta", "N", "N", "N", "N", "N", "N", "N", "N", "N", "N", "N", "N", "N", "N", "N", "Ta", "Ta", "Ta", "Ta", "Ta", "Ta", "Ta", "Ta", "Ta", "Ta", "Ta", "Ta", "Ta", "Ta", "Ta", "N", "N", "N", "N", "N", "N", "N", "N", "N", "N", "N", "N", "N", "N", "N", "Ta", "Ta", "Ta", "Ta", "Ta", "Ta", "Ta", "Ta", "Ta", "Ta", "Ta", "Ta", "Ta", "Ta", "Ta", "N", "N", "N", "N", "N", "N", "N", "N", "N", "N", "N", "N", "N", "N", "N"], "positions_A": [[5.728, 6.349, 22.352], [5.6, 8.698, 20.392], [8.231, 6.828, 18.925], [10.16, 6.419, 22.684], [10.255, 8.717, 20.698], [12.363, 6.664, 18.988], [7.783, 10.093, 22.203], [7.884, 13.231, 21.434], [9.932, 12.013, 19.028], [5.545, 13.717, 23.481], [5.404, 16.73, 21.348], [8.395, 15.669, 18.951], [12.639, 9.963, 22.266], [12.149, 13.476, 21.605], [14.844, 12.202, 19.009], [10.02, 13.052, 23.763], [11.01, 16.486, 21.752], [12.507, 15.616, 18.882], [7.851, 17.88, 23.199], [8.06, 20.274, 21.277], [10.069, 19.105, 18.895], [12.526, 17.386, 24.366], [12.483, 19.136, 21.84], [14.915, 19.076, 18.97], [6.045, 12.484, 16.073], [6.08, 9.539, 15.998], [6.077, 6.233, 16.006], [6.035, 3.214, 16.085], [6.107, -0.007, 16.011], [3.021, 12.663, 16.01], [3.044, 9.367, 15.992], [3.082, 6.449, 16.076], [2.991, 3.13, 16.012], [3.079, -0.081, 16.082], [0.121, 12.561, 16.062], [0.007, 9.472, 15.998], [-0.124, 6.319, 16.053], [0.144, 3.139, 16.092], [-0.149, -0.021, 16.109], [1.482, 14.238, 16.13], [1.587, 10.978, 16.081], [1.453, 7.869, 16.154], [1.537, 4.832, 16.05], [1.524, 1.465, 16.098], [7.58, 14.086, 16.083], [7.651, 11.049, 16.172], [7.548, 7.932, 16.048], [7.626, 4.667, 16.135], [7.586, 1.651, 16.101], [4.624, 14.154, 16.085], [4.469, 11.006, 16.136], [4.664, 7.913, 16.145], [4.483, 4.748, 16.108], [4.56, 1.572, 16.087], [7.593, 14.203, 13.819], [7.593, 11.047, 13.819], [7.593, 7.891, 13.819], [7.593, 4.734, 13.819], [7.593, 1.578, 13.819], [4.556, 14.203, 13.819], [4.556, 11.047, 13.819], [4.556, 7.891, 13.819], [4.556, 4.734, 13.819], [4.556, 1.578, 13.819], [1.519, 14.203, 13.819], [1.519, 11.047, 13.819], [1.519, 7.891, 13.819], [1.519, 4.734, 13.819], [1.519, 1.578, 13.819], [3.037, 0.0, 14.014], [3.037, 12.625, 14.014], [3.037, 9.469, 14.014], [3.037, 6.313, 14.014], [3.037, 3.156, 14.014], [0.0, 0.0, 14.014], [0.0, 12.625, 14.014], [0.0, 9.469, 14.014], [0.0, 6.313, 14.014], [0.0, 3.156, 14.014], [6.074, 0.0, 14.014], [6.074, 12.625, 14.014], [6.074, 9.469, 14.014], [6.074, 6.313, 14.014], [6.074, 3.156, 14.014], [0.0, 0.0, 11.826], [0.0, 12.625, 11.826], [0.0, 9.469, 11.826], [0.0, 6.313, 11.826], [0.0, 3.156, 11.826], [6.074, 0.0, 11.826], [6.074, 12.625, 11.826], [6.074, 9.469, 11.826], [6.074, 6.313, 11.826], [6.074, 3.156, 11.826], [3.037, 0.0, 11.826], [3.037, 12.625, 11.826], [3.037, 9.469, 11.826], [3.037, 6.313, 11.826], [3.037, 3.156, 11.826], [4.556, 1.578, 11.517], [4.556, 14.203, 11.517], [4.556, 11.047, 11.517], [4.556, 7.891, 11.517], [4.556, 4.734, 11.517], [1.519, 1.578, 11.517], [1.519, 14.203, 11.517], [1.519, 11.047, 11.517], [1.519, 7.891, 11.517], [1.519, 4.734, 11.517], [7.593, 1.578, 11.517], [7.593, 14.203, 11.517], [7.593, 11.047, 11.517], [7.593, 7.891, 11.517], [7.593, 4.734, 11.517], [1.519, 1.578, 9.291], [1.519, 14.203, 9.291], [1.519, 11.047, 9.291], [1.519, 7.891, 9.291], [1.519, 4.734, 9.291], [7.593, 1.578, 9.291], [7.593, 14.203, 9.291], [7.593, 11.047, 9.291], [7.593, 7.891, 9.291], [7.593, 4.734, 9.291], [4.556, 1.578, 9.291], [4.556, 14.203, 9.291], [4.556, 11.047, 9.291], [4.556, 7.891, 9.291], [4.556, 4.734, 9.291], [6.074, 3.156, 9.571], [6.074, 0.0, 9.571], [6.074, 12.625, 9.571], [6.074, 9.469, 9.571], [6.074, 6.313, 9.571], [3.037, 3.156, 9.571], [3.037, 0.0, 9.571], [3.037, 12.625, 9.571], [3.037, 9.469, 9.571], [3.037, 6.313, 9.571], [0.0, 3.156, 9.571], [0.0, 0.0, 9.571], [0.0, 12.625, 9.571], [0.0, 9.469, 9.571], [0.0, 6.313, 9.571], [3.037, 3.156, 7.363], [3.037, 0.0, 7.363], [3.037, 12.625, 7.363], [3.037, 9.469, 7.363], [3.037, 6.313, 7.363], [0.0, 3.156, 7.363], [0.0, 0.0, 7.363], [0.0, 12.625, 7.363], [0.0, 9.469, 7.363], [0.0, 6.313, 7.363], [6.074, 3.156, 7.363], [6.074, 0.0, 7.363], [6.074, 12.625, 7.363], [6.074, 9.469, 7.363], [6.074, 6.313, 7.363], [7.593, 4.734, 7.0], [7.593, 1.578, 7.0], [7.593, 14.203, 7.0], [7.593, 11.047, 7.0], [7.593, 7.891, 7.0], [4.556, 4.734, 7.0], [4.556, 1.578, 7.0], [4.556, 14.203, 7.0], [4.556, 11.047, 7.0], [4.556, 7.891, 7.0], [1.519, 4.734, 7.0], [1.519, 1.578, 7.0], [1.519, 14.203, 7.0], [1.519, 11.047, 7.0], [1.519, 7.891, 7.0]]}, "structure_after_dft": {"cell_A": [[9.111, 0.0, 0.0], [0.0, 15.782, 0.0], [0.0, 0.0, 31.366]], "symbols": ["I", "Pb", "I", "I", "Pb", "I", "I", "Pb", "I", "I", "Pb", "I", "I", "Pb", "I", "I", "Pb", "I", "I", "Pb", "I", "I", "Pb", "I", "Ta", "Ta", "Ta", "Ta", "Ta", "Ta", "Ta", "Ta", "Ta", "Ta", "Ta", "Ta", "Ta", "Ta", "Ta", "N", "N", "N", "N", "N", "N", "N", "N", "N", "N", "N", "N", "N", "N", "N", "Ta", "Ta", "Ta", "Ta", "Ta", "Ta", "Ta", "Ta", "Ta", "Ta", "Ta", "Ta", "Ta", "Ta", "Ta", "N", "N", "N", "N", "N", "N", "N", "N", "N", "N", "N", "N", "N", "N", "N", "Ta", "Ta", "Ta", "Ta", "Ta", "Ta", "Ta", "Ta", "Ta", "Ta", "Ta", "Ta", "Ta", "Ta", "Ta", "N", "N", "N", "N", "N", "N", "N", "N", "N", "N", "N", "N", "N", "N", "N", "Ta", "Ta", "Ta", "Ta", "Ta", "Ta", "Ta", "Ta", "Ta", "Ta", "Ta", "Ta", "Ta", "Ta", "Ta", "N", "N", "N", "N", "N", "N", "N", "N", "N", "N", "N", "N", "N", "N", "N", "Ta", "Ta", "Ta", "Ta", "Ta", "Ta", "Ta", "Ta", "Ta", "Ta", "Ta", "Ta", "Ta", "Ta", "Ta", "N", "N", "N", "N", "N", "N", "N", "N", "N", "N", "N", "N", "N", "N", "N"], "positions_A": [[6.05, 6.309, 22.137], [5.749, 9.0, 19.184], [8.282, 6.6, 18.876], [10.407, 6.287, 22.556], [10.291, 8.881, 20.693], [12.502, 6.723, 18.949], [7.841, 10.149, 22.236], [7.568, 13.072, 21.416], [9.742, 12.145, 19.011], [5.227, 13.997, 23.367], [5.098, 16.706, 21.362], [7.778, 15.746, 18.826], [12.509, 10.282, 21.982], [11.671, 14.041, 21.791], [14.533, 12.336, 18.924], [9.362, 13.969, 23.781], [11.121, 17.264, 22.035], [12.215, 15.597, 18.913], [6.761, 18.209, 23.563], [8.175, 20.162, 21.36], [10.483, 19.001, 18.798], [11.665, 17.57, 25.012], [13.022, 19.629, 23.177], [14.9, 19.161, 19.003], [6.085, 12.651, 16.106], [6.053, 9.312, 16.231], [6.109, 6.46, 16.088], [6.028, 3.034, 16.136], [6.198, 0.009, 16.158], [2.902, 12.541, 16.07], [3.114, 9.475, 16.087], [3.072, 6.267, 16.166], [2.857, 3.24, 16.137], [3.16, -0.01, 16.106], [0.193, 12.555, 16.158], [-0.049, 9.554, 16.068], [-0.029, 6.311, 16.134], [0.157, 3.241, 16.142], [-0.179, -0.003, 16.122], [1.526, 14.269, 16.078], [1.556, 10.899, 16.18], [1.52, 7.905, 16.096], [1.51, 4.871, 16.107], [1.518, 1.491, 16.034], [7.619, 14.092, 16.068], [7.58, 11.064, 16.096], [7.665, 7.923, 16.04], [7.586, 4.734, 16.058], [7.626, 1.687, 16.088], [4.564, 14.166, 16.061], [4.576, 11.046, 16.016], [4.497, 7.859, 16.03], [4.571, 4.739, 16.07], [4.535, 1.591, 16.121], [7.593, 14.203, 13.813], [7.593, 11.047, 13.813], [7.593, 7.891, 13.813], [7.593, 4.734, 13.813], [7.593, 1.578, 13.813], [4.556, 14.203, 13.813], [4.556, 11.047, 13.813], [4.556, 7.891, 13.813], [4.556, 4.734, 13.813], [4.556, 1.578, 13.813], [1.519, 14.203, 13.813], [1.519, 11.047, 13.813], [1.519, 7.891, 13.813], [1.519, 4.734, 13.813], [1.519, 1.578, 13.813], [3.037, 0.0, 14.041], [3.037, 12.625, 14.041], [3.037, 9.469, 14.041], [3.037, 6.313, 14.041], [3.037, 3.156, 14.041], [0.0, 0.0, 14.041], [0.0, 12.625, 14.041], [0.0, 9.469, 14.041], [0.0, 6.313, 14.041], [0.0, 3.156, 14.041], [6.074, 0.0, 14.041], [6.074, 12.625, 14.041], [6.074, 9.469, 14.041], [6.074, 6.313, 14.041], [6.074, 3.156, 14.041], [0.0, 0.0, 11.838], [0.0, 12.625, 11.838], [0.0, 9.469, 11.838], [0.0, 6.313, 11.838], [0.0, 3.156, 11.838], [6.074, 0.0, 11.838], [6.074, 12.625, 11.838], [6.074, 9.469, 11.838], [6.074, 6.313, 11.838], [6.074, 3.156, 11.838], [3.037, 0.0, 11.838], [3.037, 12.625, 11.838], [3.037, 9.469, 11.838], [3.037, 6.313, 11.838], [3.037, 3.156, 11.838], [4.556, 1.578, 11.507], [4.556, 14.203, 11.507], [4.556, 11.047, 11.507], [4.556, 7.891, 11.507], [4.556, 4.734, 11.507], [1.519, 1.578, 11.507], [1.519, 14.203, 11.507], [1.519, 11.047, 11.507], [1.519, 7.891, 11.507], [1.519, 4.734, 11.507], [7.593, 1.578, 11.507], [7.593, 14.203, 11.507], [7.593, 11.047, 11.507], [7.593, 7.891, 11.507], [7.593, 4.734, 11.507], [1.519, 1.578, 9.302], [1.519, 14.203, 9.302], [1.519, 11.047, 9.302], [1.519, 7.891, 9.302], [1.519, 4.734, 9.302], [7.593, 1.578, 9.302], [7.593, 14.203, 9.302], [7.593, 11.047, 9.302], [7.593, 7.891, 9.302], [7.593, 4.734, 9.302], [4.556, 1.578, 9.302], [4.556, 14.203, 9.302], [4.556, 11.047, 9.302], [4.556, 7.891, 9.302], [4.556, 4.734, 9.302], [6.074, 3.156, 9.547], [6.074, 0.0, 9.547], [6.074, 12.625, 9.547], [6.074, 9.469, 9.547], [6.074, 6.313, 9.547], [3.037, 3.156, 9.547], [3.037, 0.0, 9.547], [3.037, 12.625, 9.547], [3.037, 9.469, 9.547], [3.037, 6.313, 9.547], [0.0, 3.156, 9.547], [0.0, 0.0, 9.547], [0.0, 12.625, 9.547], [0.0, 9.469, 9.547], [0.0, 6.313, 9.547], [3.037, 3.156, 7.384], [3.037, 0.0, 7.384], [3.037, 12.625, 7.384], [3.037, 9.469, 7.384], [3.037, 6.313, 7.384], [0.0, 3.156, 7.384], [0.0, 0.0, 7.384], [0.0, 12.625, 7.384], [0.0, 9.469, 7.384], [0.0, 6.313, 7.384], [6.074, 3.156, 7.384], [6.074, 0.0, 7.384], [6.074, 12.625, 7.384], [6.074, 9.469, 7.384], [6.074, 6.313, 7.384], [7.593, 4.734, 6.985], [7.593, 1.578, 6.985], [7.593, 14.203, 6.985], [7.593, 11.047, 6.985], [7.593, 7.891, 6.985], [4.556, 4.734, 6.985], [4.556, 1.578, 6.985], [4.556, 14.203, 6.985], [4.556, 11.047, 6.985], [4.556, 7.891, 6.985], [1.519, 4.734, 6.985], [1.519, 1.578, 6.985], [1.519, 14.203, 6.985], [1.519, 11.047, 6.985], [1.519, 7.891, 6.985]]}}], "notes_on_the_results": {"why_null": "Values of electron_barrier_eV, hole_barrier_eV, vacuum_level_change_on_adding_sheet_eV, rigid_work_of_separation_J_per_m2 and spacing_between_outer_planes_A that aren't known to be sound are left out.", "notes": ["the two cells' works of separation differ by a factor of over 1.5, so they are bound in unlike ways, and their mean is neither one's", "in the first cell, the slab has buckled inside, so that in one of its inner planes, which was built flat, two elements lie 0.23 Å apart in height", "in the second cell, the slab has buckled inside, so that in one of its inner planes, which was built flat, two elements lie 0.33 Å apart in height", "a bond in the sheet has changed by over 10%, so the barriers only say where the free sheet's edges would lie"]}, "run_times": ["starting structure from the learned potential PET-MAD, 2 runs (144 to 174 atoms): 68 to 129 s each on 16 vCPUs (Intel Xeon).", "r²SCAN+rVV10 relaxation in our DFT code, 4 runs (144 to 174 atoms): 1,510 to 5,300 s each on 60 vCPUs (AMD EPYC, Intel Xeon).", "r²SCAN+rVV10 single point in our DFT code, 2 runs (144 to 174 atoms): 411 to 676 s each on 60 vCPUs (Intel Xeon).", "r²SCAN+rVV10 single points on the whole and its two parts in our DFT code, 2 runs (144 to 174 atoms): 442 to 474 s each on 60 vCPUs (Intel Xeon).", "HSE06 run on the free sheet of PbI₂ for its spin–orbit shifts, without the coupling, started from r²SCAN, in our DFT code (3 atoms): 760 s on 16 vCPUs (Intel Xeon).", "HSE06 run on the free sheet of PbI₂ for its spin–orbit shifts, with the coupling, started from r²SCAN, in our DFT code (3 atoms): 3,174 s on 16 vCPUs (Intel Xeon)."]}